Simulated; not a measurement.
{"formula": "SrAu2S2", "space_group": "I4_1/amd", "property": "point defect", "of": {"defect": "F on S's site"}, "method": {"name": "HSE06 supercell at one k-point, with the atoms held where r²SCAN+rVV10 left them after a search in PBEsol, and corrected for its size", "program": "VASP 6.6.1, with our DFT code for the band gap and the permittivities, and pydefect 0.10.1 for the correction"}, "notes": ["Charges from +1 to −1 were calculated, in a supercell of 50 atoms whose images lie 11.6 Å apart. There, at one mean-value k-point, away from Γ, VASP relaxed eleven defect structures with PBEsol, and then, with r²SCAN+rVV10, the best at each charge that the defect held. A relaxation stops, often at its first step in the second functional, once it is predicted to gain under 4 meV more in the first or 8 meV in the second, and that gain is counted. One that runs out of steps may have up to 50 meV left. The size correction (after Kumagai and Oba) uses a static permittivity of 10.6 to 13.2 by axis.", "Only the nearest neighbours are listed, so longer bonds may be left out.", "The remaining notes are on the crystal's structure and ground state.", "The gap in r²SCAN+rVV10 is typically 20 to 30% too narrow, by our tests.", "With spin–orbit coupling a gap in r²SCAN+rVV10 is usually too narrow, so it needn't be nearer the real one than the gap without."], "caution": "Some of these results are doubtful; see the notes after them.", "values": {"host_band_gap_eV": 2.43, "stable_charges": [1, -1], "transition_levels": [{"charges": "+1/-1", "above_valence_band_eV": 0.78, "below_conduction_band_eV": 1.65}]}, "structure": {"origin_choice": 2, "cell": {"a": 6.139, "c": 12.59}, "sites": [["Sr", "4a", 0, 0.75, 0.125], ["Au", "8d", 0, 0, 0.5], ["S", "8e", 0, 0.25, 0.1123]], "relaxed_in": "r²SCAN+rVV10", "starting_structure": "a calculated one, made by putting other elements into a structure from the Materials Project or the Crystallography Open Database and relaxing it with the learned potential PET-OMat"}, "ground_state": {"method": "r²SCAN+rVV10", "program": "our DFT code", "energy_above_hull_meV_per_atom": 6, "magnetic_order": "none"}, "notes_on_the_results": {"notes": ["VASP then ran HSE06 on three of the defect's structures and on the perfect cell, with the atoms held. Those are the states that were stable in r²SCAN or might become so, and the hybrid hasn't tested any other charge. The valence-band top is the perfect cell's highest level, moved by r²SCAN's step from its k-point to the true top, and the gap of 2.4 eV is HSE06's by our DFT code. These values leave out spin–orbit coupling, which narrows the ground state's gap by 0.19 eV.", "As the Fermi level rises through the gap, the defect's charge goes from +1 to −1. (+1/−1) lies 0.78 eV above the valence-band top and 1.65 eV below the conduction-band bottom. It takes more than one electron at once (negative U), and there the charge 0 lies 0.40 eV higher.", "Counting from the valence-band top, the study from r²SCAN+rVV10's energies, in the same gap, has (+1/−1) at 0.71 eV.", "At a charge of +1, it has 1 Au at 2.15 Å and 2 Sr at 2.42 to 2.51 Å, where S had 2 Au at 2.32 Å and 3 Sr at 2.99 to 3.07 Å (of which 1 Sr is now 4.01 Å away and 1 Au is now 3.38 Å away), and lies 0.9 Å off the site, and one Au atom has moved 1.2 Å off its site. At a charge of −1, it has 3 Sr at 2.36 to 2.41 Å, where S had 2 Au at 2.32 Å and 3 Sr at 2.99 to 3.07 Å (of which 2 Au are now 3.55 Å away), and lies 0.8 Å off the site, and 2 Sr atoms have moved 0.9 Å towards the defect's site.", "HSE06 often makes so wide a gap too narrow, by a few tenths of an eV or, in the widest, by over 2 eV, so levels may lie further from one edge or both than is given, and one just inside the true gap may be missed."], "on_the_method": {"known_error": "Twenty donors' levels were 0.13 eV from measured ones on average, but the eight deeper than 0.1 eV were 0.3 off and the worst 1.2."}}, "run_times": {"this_property": ["Our DFT code, r²SCAN single point, 2 runs (10 atoms): 11 s (36 k-points) and 11 s (144 k-points) on 4 vCPUs (AMD EPYC).", "Our DFT code, r²SCAN single point with band energies, 2 runs (10 atoms, 36 k-points): 9 s (bands at 19 k-points) and 16 s (bands at 49 k-points) on 4 vCPUs (AMD EPYC).", "Our DFT code, HSE06 single point with band energies (10 atoms, 75 k-points, bands at 2 k-points): 58 s on 16 vCPUs (AMD EPYC).", "Our DFT code, r²SCAN single point with band energies (10 atoms, 75 k-points, bands at 4 k-points): 7 s on 4 vCPUs (AMD EPYC).", "Our DFT code, r²SCAN DFPT Γ-point phonons, permittivity and Born charges with their ground state (10 atoms, 75 k-points, further k-points of its own for the field's response): 44 s on 16 vCPUs (AMD EPYC).", "pydefect, finite-size charge corrections, 11 runs: 2 to 4 s each on 4 vCPUs, summing to 26 s.", "Its runs, timed or not, include those on the perfect crystal, and the semilocal search for the defect's structures."]}}